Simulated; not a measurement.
{"formula": "LiAl", "space_group": "Fd-3m", "property": "relaxed structure and ground state", "method": {"name": "BLYP", "program": "dft", "in_general": "The crystal is relaxed with density functional theory in a plane-wave PAW code, using BLYP, a GGA functional, with spin. DFT starts from a learned potential's guess (PET-MAD or PET-OMat) where that lies near the starting structure, and from the starting structure too where the guess goes far. A few collinear magnetic orders are tried wherever a moment survives, and the relaxation keeps the starting symmetry unless such an order lowers it. All this is at 0 K, for perfectly ordered crystals, without zero-point energy, spin–orbit coupling, a Hubbard U or long-range dispersion forces."}, "values": {"volume_Å3_per_atom": 16.53, "density_g_per_cm3": 1.7, "formation_energy_eV_per_atom": -0.298, "band_gap_eV": 0.0, "magnetic_order": "none"}, "structure": {"origin_choice": 2, "cell": {"a": 6.419}, "sites": [["Li", "8a", 0.125, 0.125, 0.125], ["Al", "8b", 0.375, 0.375, 0.375]], "relaxed_in": "BLYP", "starting_structure": "a calculated one from the Materials Project", "before_relaxation": {"space_group": "Fd-3m", "origin_choice": 2, "cell": {"a": 6.327}, "sites": [["Li", "8a", 0.125, 0.125, 0.125], ["Al", "8b", 0.375, 0.375, 0.375]]}}, "notes_on_the_results": {"notes": ["Relaxed LiAl: space group Fd-3m, 4 atoms in the primitive cell, 16.53 Å³ per atom, 1.70 g/cm³", "Neighbours: Li has 4 Li at 2.78 Å and 10 Al (4 at 2.78 and 6 at 3.21 Å). Al has 10 Li (4 at 2.78 and 6 at 3.21 Å) and 4 Al at 2.78 Å.", "Formation energy: −0.298 eV per atom, from bcc Li (space group Im-3m) and fcc Al (space group Fm-3m).", "Magnetism: no moments survive from a start with parallel spins.", "Band gap (BLYP): none, as the valence and conduction bands overlap, by at least 0.41 eV. The density of states at the Fermi level, averaged over about 0.1 eV, is 0.19 per eV per atom."]}, "run_times": {"this_calculation": ["BLYP single point, 3 runs (4 atoms): from 5 s (8×8×8 k-mesh, light settings) to 9 s (5×5×5 k-mesh, spin-polarised) on 4 vCPUs (Intel Xeon), summing to 20 s.", "BLYP relaxation, 2 runs (4 atoms, 4 steps): 7 s (9×9×9 k-mesh) and 17 s (15×15×15 k-mesh) on 4 vCPUs (Intel Xeon).", "BLYP single point with band energies, 4 runs (4 atoms, 9×9×9 k-mesh): from 4 s (bands at 7 k-points) to 11 s (bands at 347 k-points) on 4 vCPUs (Intel Xeon), summing to 28 s.", "Together these used 4.8 vCPU-minutes."]}}